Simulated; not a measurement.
{"formula": "Zr6Rh7Al16", "space_group": "Fm-3m", "property": "surface energy and work function", "of": {"face": "(1 1 0)", "terminations": ["2 Al, with 2 Zr at 0.16 Å beneath it as cut", "Zr2Rh3Al8, with 2 Al at 1.48 Å beneath it as cut"]}, "method": {"name": "r²SCAN on a slab", "program": "dft", "known_error": "In our r²SCAN tests on four faces of Fe and Ni, work functions were 0.25 to 1.0 eV too low, and Fe's mean surface energy matched measurement; other magnets' are untested."}, "notes": ["The slab was started in the crystal's magnetic order, and no other was tried at the face.", "The surface stress is rough: in our test on one face of a metal, it went from 0.8 to 1.9 N/m with the mesh and the thickness.", "The cut breaks 16.9 Al–Al (2.76 to 2.97 Å), 13.1 Rh–Al (2.51 to 2.70 Å), 11.3 Zr–Al (2.87 to 3.13 Å), 7.5 Zr–Rh (3.16 Å) and 5.6 Zr–Zr (3.29 Å) bonds per nm², for the two new faces together.", "The slab's two sides differ, so its energy and stress are their means, and any pair of numbers is in the order of the terminations.", "The slab is bare and stoichiometric. A learned potential (PET-OMat) chose its cut and starting positions, from which r²SCAN relaxed it, with its middle held. A reconstruction may have been missed, and no other thickness was tried."], "caution": "The crystal's structure or ground state is in some doubt; see the notes after the results.", "values": {"mean_surface_energy_J_per_m2": 1.89, "work_function_eV": [4.18, 4.45], "mean_tensile_surface_stress_averaged_over_directions_N_per_m": 2.2, "outer_atoms_move_out_from_slab_middle_A": [{"Al": 0.03}, {"Rh": -0.16, "Zr": -0.08, "Al": {"least": -0.06, "greatest": 0.13}}]}, "structure": {"cell": {"a": 12.273}, "sites": [["Zr", "24e", 0.3102, 0, 0], ["Rh", "4a", 0, 0, 0], ["Rh", "24d", 0, 0.25, 0.25], ["Al", "32f", 0.1195, 0.1195, 0.1195], ["Al", "32f", 0.3355, 0.3355, 0.3355]], "relaxed_in": "r²SCAN", "starting_structure": "a calculated one from the Materials Project", "slab": {"atoms": 87, "thickness_A": 13.0, "surface_cell": {"a": 8.68, "b": 12.27, "gamma": 90.0}}}, "ground_state": {"method": "r²SCAN", "program": "dft", "energy_above_hull_meV_per_atom": 0, "magnetic_order": "ferromagnetic", "kind_of_order_is_decided_in_this_method": false}, "notes_on_the_results": {"notes": ["Another cut of this face gives 1.97 J/m², as the mean of its two sides.", "The remaining notes are on the crystal's structure and ground state.", "The magnetic order is undecided, since a rougher run with opposed spins, which are slight within the atomic spheres, ended near or below parallel spins and wasn't followed up. DFT often gives a metal weak moments that the real one lacks, so this one's may not be real."]}, "run_times": {"this_property": ["The learned potential PET-OMat, first guess at the structure, which DFT may not use (29 atoms): 7 s on 4 vCPUs (AMD EPYC).", "The learned potential PET-OMat, screening and relaxations of candidate slabs, 4 runs: from 73 s (at most 96 atoms, 1 face) to 2.4 min (at most 169 atoms, 3 faces) on 16 vCPUs, summing to 6.7 min.", "r²SCAN relaxation in a fixed cell, 4 runs (spin-polarised, cell with vacuum): from 2.0 min (58 atoms, 25 k-points, 5 steps) to 9.7 min (87 atoms, 15 k-points, 6 steps) on 16 vCPUs (AMD EPYC), summing to 21 min.", "r²SCAN single point, 7 runs (spin-polarised): from 1.8 min (29 atoms, 490 k-points) to 13 min (87 atoms, 35 k-points, cell with vacuum) on 16 vCPUs (AMD EPYC), summing to 30 min.", "Together these used 15 vCPU-hours.", "These runs were for 4 cuts of its faces together."]}}